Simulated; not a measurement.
{"formula": "Fe6Co5Ir", "space_group": "Immm", "property": "Bader charges", "method": {"name": "r²SCAN, with Bader's analysis of the density", "program": "our DFT code", "known_error": "In our tests on over 100 crystals, our DFT code's and VASP's mean charges of an element differed by 0.01 e in the median, and by about 0.3 e at most, in perchlorates, where our DFT code's match a calculation with all the electrons."}, "notes": ["Sites are numbered by element in the order of the structure's list, and are given only where an element's atoms differ by 0.05 e or more.", "A Bader charge is not an oxidation state: in a salt it's usually smaller, and in an alloy it also counts how the atoms share the space.", "Our own script averages the atoms' charges, and gives any maximum of the density on a bond between two like atoms of a non-metal or metalloid to those atoms.", "Electrons between the atoms, as in an electride, count as an atom's unless the density has a maximum there.", "The values leave out spin–orbit coupling.", "The remaining notes are on the crystal's structure and ground state.", "r²SCAN puts the magnetic metals Cr, Fe and Co too low in energy beside many of their compounds, so one that has been made can seem unstable, most of all where that element is among its competing phases.", "The magnetic orders were compared without spin–orbit coupling, which is strong on Ir, and can change which is lowest.", "r²SCAN can give a metal moments that are too large, or that the real one lacks, and can choose the wrong order."], "structure": {"cell": {"a": 4.064, "b": 5.75, "c": 12.185}, "sites": [["Fe", "4g", 0, 0.2391, 0], ["Fe", "8l", 0, 0.2553, 0.3296], ["Co", "2b", 0, 0.5, 0.5], ["Co", "4i", 0, 0, 0.1675], ["Co", "4j", 0.5, 0, 0.3345], ["Ir", "2c", 0.5, 0.5, 0]], "relaxed_in": "r²SCAN", "starting_structure": "a calculated one from the Alexandria database"}, "values": {"mean_charges_e": {"Fe": 0.37, "Co": -0.19, "Ir": -1.25}, "charges_of_unlike_sites_e": {"Fe1": 0.41, "Fe2": 0.35, "Co1": -0.15, "Co2": -0.26, "Co3": -0.14}, "mean_basin_volumes_Å3": {"Fe": 10.7, "Co": 11.9, "Ir": 18.4}}, "ground_state": {"method": "r²SCAN", "program": "our DFT code", "energy_above_hull_meV_per_atom": 8, "magnetic_order": "ferromagnetic"}, "run_times": {"this_property": ["Our DFT code, r²SCAN single point with Bader charges (12 atoms, 576 k-points, spin-polarised): 68 s on 16 vCPUs (Intel Xeon)."]}}